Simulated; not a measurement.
{"formula": "CuAl2", "space_group": "Fm-3m", "property": "plasma frequency and Fermi velocity", "method": {"name": "r²SCAN", "program": "The DFT code and BoltzTraP2 26.3.1", "known_error": "In our tests on 28 metals, its plasma frequencies missed the measured ones by 13% in the median and were mostly too high, most of all in the magnets Fe and FeSn, at 1.7 and 2.6 times the measured."}, "notes": ["BoltzTraP2 interpolated the bands from 145 irreducible k-points. The sums over the Fermi surface are at 300 K, without spin–orbit coupling. The plasma frequency is Drude's, unscreened. All electrons are taken to have one mean free path λ, which isn't calculated. Correlations that make electrons heavier are left out."], "caution": "The crystal's structure or ground state is in some doubt; see the notes after the results.", "structure": {"cell": {"a": 5.735}, "sites": [["Cu", "4a", 0, 0, 0], ["Al", "8c", 0.25, 0.25, 0.25]], "relaxed_in": "r²SCAN", "starting_structure": "a calculated one from the Materials Project"}, "values": {"plasma_frequency_eV": 8.2, "rms_fermi_velocity_1e5_m_per_s": 12.2, "resistivity_times_mean_free_path_1e-16_ohm_m2": 9.17}, "ground_state": {"method": "r²SCAN", "program": "dft", "energy_above_hull_meV_per_atom": 0, "magnetic_order": "none"}, "notes_on_the_results": {"notes": ["The remaining notes are on the crystal's structure and ground state.", "Learned potentials relaxed some other structures of this formula and put them higher, and DFT didn't calculate them, so one may still be lower."]}, "run_times": {"this_property": ["r²SCAN single point with band energies, 3 runs (3 atoms, 1,024 k-points): from 5 s (bands at 72 k-points) to 6 s (bands at 320 k-points) on 4 vCPUs (AMD EPYC), summing to 16 s.", "BoltzTraP2, band interpolation and Boltzmann transport, 2 runs (3 atoms, 3 bands): 8 s (72 irreducible k-points) and 11 s (145 irreducible k-points) on 4 vCPUs (Intel Xeon).", "Together these used 2.3 vCPU-minutes."]}}